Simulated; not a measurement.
{"material": "amorphous Zr₀.₈Hf₀.₂O₁.₄₅N₀.₃₆ on SiGe", "family": "amorphous insulators on silicon, germanium and other cubic channels", "design": {"channel": "SiGe", "host": "Zr", "guest": "Hf", "share": 0.2, "nitrogen": 0.2}, "what": "one periodic stack of amorphous Zr₀.₈Hf₀.₂O₁.₄₅N₀.₃₆ and SiGe(001), with two interfaces", "formula": "Hf8Zr33Ge44N18O71Si44", "method": "A stack is periodic, with two abrupt interfaces on SiGe(001), and has no native oxide, interlayer, hydrogen or fixed charge. The insulator has just enough extra anions to take the electrons of the faces' cut bonds. The channel is an unstrained, ordered cell of eight atoms, and not a random alloy. The insulator was melted and quenched between the faces by the learned potential PET-MAD, with every mass set to 25 u, under restraints that keep the channel whole, its back bonds free of anions, the anions apart and the film unpolarised. Then r²SCAN relaxed it for up to about eight steps at one k-point, with the channel's inner planes held, and lined up the two sides by the potentials at their atoms. The insulator's edges are medians over 6 cells of the glass alone, which PET-MAD quenched and r²SCAN relaxed. They are from PBE0 with 1/ε∞ of exact exchange, in one snapshot of PET-MAD's zero-point and 300 K vibrations. The channel's edges are HSE06's at r²SCAN's lattice, with the valence edge raised as spin–orbit coupling raises r²SCAN's. The code is our DFT code, but for the channel's lattice and spin–orbit shift and the glass's ε∞, which are VASP's.", "check_against_measurements": {"summary": "This method failed its check, against internal photoemission from one group on 12 channels and photoemission from seven groups on silicon. Between channels, a change in the insulator's conduction edge over the channel's valence edge was 0.68 eV off (root mean square), where 0.5 was allowed and predicting no change gives 0.70. A change of insulator was 0.69 eV off for electrons, against 0.64, and 0.87 for holes, against 0.92. Without silica, both were about twice as far off as predicting no change. Against internal photoemission, the conduction edges of insulators other than silica lay 0.5 eV too low on silicon, on average, and 0.5 eV too high on germanium. Barriers for holes were 0.7 eV too high on average, and Al₂O₃'s and HfO₂'s on silicon 0.9 to 2.3 eV too high. Nine of the alloy channels weren't compared, SiGe among them. The channel's gap, which the barrier for electrons subtracts, is unchecked, as are the density, the permittivity and the bonds.", "properties": {}}, "caveats": ["The potential feels no long-range field, and it sets where the ions near the interface end up, and so the interface's dipole. Melting eight pairs again in r²SCAN moved their mean barriers by up to 0.7 eV, and the standard errors leave that out.", "A stack has a gap if r²SCAN gives it over 0.3 eV at its one k-point. The others are averaged in, and the mean is unsound if they are the majority.", "By our own rule, a cell is partly crystallised if its cations' strongest Bragg peak is over half a perfect crystal's. Glassy ones have 0.15 to 0.4 of it, and some lie between.", "The hybrid's gaps of these glasses can miss those of real films by about 2 eV either way. Silica's is 9.9 eV against a measured 8.9 (Afanas'ev and Stesmans, 2000)."], "this_stack": {"electron_barrier_ev": 1.492, "hole_barrier_ev": 2.083, "r2scan_gap_at_one_k_point_ev": 0.554}, "mean_of_all_stacks": {"electron_barrier_ev": 1.358, "hole_barrier_ev": 2.217, "percent_with_a_gap": 100.0}, "partly_crystallised": false, "strongest_bragg_peak_of_the_cations": 0.351, "mean_atom_of_the_channel_faces": {"bonds_to_insulator_anions": 1.875, "bonds_to_insulator_cations": 0.062, "bonds_along_the_face": 0.0, "share_with_under_four_bonds": 0.125}, "largest_force_left_ev_angstrom": 0.105, "quench_ps": 13.8, "structure_from_learned_potential": {"lattice_angstrom": [[11.106, 0.0, 0.0], [0.0, 11.106, 0.0], [0.0, 0.0, 29.731]], "sites_fractional": [["Si", 0.9718, 0.9903, 0.4651], ["Ge", 0.2818, 0.2654, 0.461], ["Si", 0.023, 0.508, 0.4694], ["Ge", 0.201, 0.7427, 0.4703], ["Si", 0.5222, 0.0274, 0.4784], ["Ge", 0.7366, 0.2563, 0.4813], ["Si", 0.4737, 0.4962, 0.4681], ["Ge", 0.7878, 0.7459, 0.4656], ["Si", 0.1269, 0.3758, 0.4191], ["Ge", 0.3948, 0.1167, 0.4194], ["Si", 0.1081, 0.881, 0.418], ["Ge", 0.3653, 0.6367, 0.4234], ["Si", 0.6193, 0.3793, 0.4247], ["Ge", 0.8595, 0.1357, 0.4231], ["Si", 0.6228, 0.8738, 0.4294], ["Ge", 0.8926, 0.6107, 0.4162], ["Si", 0.9993, 0.2482, 0.3755], ["Ge", 0.249, 0.0001, 0.375], ["Si", 0.0023, 0.7492, 0.3713], ["Ge", 0.2488, 0.5047, 0.3738], ["Si", 0.5082, 0.2528, 0.3741], ["Ge", 0.7416, 0.9988, 0.3765], ["Si", 0.5022, 0.7535, 0.3776], ["Ge", 0.7445, 0.4967, 0.3748], ["Si", 0.1223, 0.125, 0.3269], ["Ge", 0.3778, 0.375, 0.3269], ["Si", 0.1223, 0.625, 0.3269], ["Ge", 0.3778, 0.875, 0.3269], ["Si", 0.6223, 0.125, 0.3269], ["Ge", 0.8778, 0.375, 0.3269], ["Si", 0.6223, 0.625, 0.3269], ["Ge", 0.8778, 0.875, 0.3269], ["Si", 0.0027, 0.0, 0.2802], ["Ge", 0.2472, 0.25, 0.2802], ["Si", 0.0027, 0.5, 0.2802], ["Ge", 0.2472, 0.75, 0.2802], ["Si", 0.5027, 0.0, 0.2802], ["Ge", 0.7472, 0.25, 0.2802], ["Si", 0.5027, 0.5, 0.2802], ["Ge", 0.7472, 0.75, 0.2802], ["Si", 0.1223, 0.375, 0.2335], ["Ge", 0.3778, 0.125, 0.2335], ["Si", 0.1223, 0.875, 0.2335], ["Ge", 0.3778, 0.625, 0.2335], ["Si", 0.6223, 0.375, 0.2335], ["Ge", 0.8778, 0.125, 0.2335], ["Si", 0.6223, 0.875, 0.2335], ["Ge", 0.8778, 0.625, 0.2335], ["Si", 0.0027, 0.25, 0.1868], ["Ge", 0.2472, 0.0, 0.1868], ["Si", 0.0027, 0.75, 0.1868], ["Ge", 0.2472, 0.5, 0.1868], ["Si", 0.5027, 0.25, 0.1868], ["Ge", 0.7472, 0.0, 0.1868], ["Si", 0.5027, 0.75, 0.1868], ["Ge", 0.7472, 0.5, 0.1868], ["Si", 0.1223, 0.125, 0.1401], ["Ge", 0.3778, 0.375, 0.1401], ["Si", 0.1223, 0.625, 0.1401], ["Ge", 0.3778, 0.875, 0.1401], ["Si", 0.6223, 0.125, 0.1401], ["Ge", 0.8778, 0.375, 0.1401], ["Si", 0.6223, 0.625, 0.1401], ["Ge", 0.8778, 0.875, 0.1401], ["Si", 0.0097, 0.9998, 0.0933], ["Ge", 0.2534, 0.2398, 0.0936], ["Si", 0.0036, 0.502, 0.0921], ["Ge", 0.2482, 0.7484, 0.0906], ["Si", 0.5039, 0.9999, 0.0912], ["Ge", 0.7426, 0.2538, 0.0927], ["Si", 0.5024, 0.5014, 0.091], ["Ge", 0.7456, 0.752, 0.0952], ["Si", 0.127, 0.3645, 0.0501], ["Ge", 0.3809, 0.1194, 0.0408], ["Si", 0.1266, 0.8764, 0.0424], ["Ge", 0.3791, 0.6266, 0.0419], ["Si", 0.6208, 0.3765, 0.0419], ["Ge", 0.8846, 0.1322, 0.0516], ["Si", 0.6268, 0.8741, 0.0462], ["Ge", 0.8802, 0.6407, 0.0483], ["Si", 0.9825, 0.2719, 0.0022], ["Ge", 0.2318, 0.0149, 0.9899], ["Si", 0.9861, 0.7739, 0.9968], ["Ge", 0.2644, 0.4658, 0.0008], ["Si", 0.4862, 0.2621, 0.9944], ["Ge", 0.7901, 0.9802, 0.0063], ["Si", 0.5207, 0.7428, 0.9975], ["Ge", 0.7353, 0.5346, 0.0008], ["Hf", 0.1834, 0.0068, 0.7264], ["O", 0.3637, 0.3799, 0.6217], ["Zr", 0.7405, 0.5661, 0.878], ["O", 0.5648, 0.9582, 0.8825], ["Zr", 0.5321, 0.1314, 0.5715], ["O", 0.2935, 0.8466, 0.8784], ["O", 0.1564, 0.5946, 0.8473], ["N", 0.7844, 0.6546, 0.523], ["O", 0.7604, 0.5817, 0.8092], ["O", 0.3563, 0.1495, 0.5961], ["O", 0.7727, 0.7635, 0.6475], ["Zr", 0.3119, 0.2297, 0.6596], ["O", 0.6163, 0.1346, 0.496], ["Zr", 0.265, 0.0074, 0.547], ["N", 0.9134, 0.8971, 0.9739], ["O", 0.7026, 0.8518, 0.5562], ["N", 0.2341, 0.201, 0.5172], ["O", 0.6922, 0.3788, 0.7693], ["Zr", 0.326, 0.3525, 0.5532], ["O", 0.3629, 0.0804, 0.8421], ["O", 0.6147, 0.637, 0.9847], ["Zr", 0.5664, 0.4131, 0.6229], ["N", 0.079, 0.151, 0.747], ["O", 0.9212, 0.4634, 0.6971], ["Zr", 0.0014, 0.5455, 0.8193], ["O", 0.6682, 0.5613, 0.5932], ["Hf", 0.756, 0.2858, 0.8206], ["O", 0.3744, 0.3508, 0.9817], ["N", 0.451, 0.0029, 0.5282], ["O", 0.5553, 0.792, 0.6212], ["O", 0.4702, 0.3921, 0.7934], ["O", 0.2306, 0.9119, 0.7839], ["O", 0.9571, 0.6323, 0.7617], ["N", 0.814, 0.9979, 0.6757], ["O", 0.3226, 0.3333, 0.8859], ["O", 0.4843, 0.1571, 0.7688], ["N", 0.8967, 0.8671, 0.4863], ["O", 0.0302, 0.0746, 0.5041], ["O", 0.2571, 0.3008, 0.8007], ["Hf", 0.314, 0.5256, 0.6603], ["O", 0.9601, 0.2191, 0.5845], ["N", 0.5548, 0.2641, 0.6628], ["O", 0.48, 0.5736, 0.6456], ["O", 0.5321, 0.584, 0.5072], ["Zr", 0.4619, 0.7864, 0.8864], ["O", 0.0254, 0.9472, 0.8693], ["N", 0.1799, 0.4666, 0.9478], ["O", 0.8204, 0.8005, 0.8392], ["O", 0.0333, 0.6749, 0.9613], ["Zr", 0.0067, 0.3567, 0.6369], ["O", 0.3309, 0.0664, 0.693], ["O", 0.8243, 0.066, 0.8803], ["Zr", 0.877, 0.9604, 0.8248], ["O", 0.2608, 0.8456, 0.6964], ["N", 0.4879, 0.836, 0.8039], ["O", 0.1157, 0.4542, 0.7685], ["O", 0.0507, 0.7497, 0.5794], ["Zr", 0.5364, 0.0163, 0.8117], ["O", 0.7487, 0.3501, 0.6128], ["O", 0.3124, 0.8791, 0.6062], ["O", 0.7069, 0.1057, 0.5921], ["O", 0.7012, 0.9555, 0.7941], ["Zr", 0.8889, 0.1091, 0.7305], ["Zr", 0.1275, 0.573, 0.5676], ["Hf", 0.988, 0.071, 0.6262], ["Hf", 0.958, 0.0309, 0.9264], ["O", 0.3628, 0.6189, 0.7943], ["O", 0.4819, 0.7753, 0.7074], ["O", 0.7951, 0.5443, 0.9452], ["Zr", 0.1639, 0.2595, 0.911], ["O", 0.1393, 0.3716, 0.5726], ["N", 0.3681, 0.3748, 0.7092], ["Zr", 0.5471, 0.2988, 0.7331], ["O", 0.2322, 0.8584, 0.5113], ["O", 0.5431, 0.1946, 0.9512], ["N", 0.1803, 0.0565, 0.9353], ["O", 0.6115, 0.6904, 0.8653], ["O", 0.1439, 0.4422, 0.6671], ["O", 0.0066, 0.2022, 0.9533], ["O", 0.9314, 0.9361, 0.7579], ["N", 0.3794, 0.3855, 0.4855], ["Zr", 0.3078, 0.4589, 0.7661], ["Zr", 0.8696, 0.8263, 0.7036], ["O", 0.4766, 0.8182, 0.9545], ["O", 0.0172, 0.7339, 0.6809], ["Zr", 0.822, 0.4692, 0.5592], ["Hf", 0.6463, 0.1006, 0.9069], ["Zr", 0.8934, 0.803, 0.5503], ["O", 0.8908, 0.9432, 0.5935], ["O", 0.8751, 0.1522, 0.7995], ["Zr", 0.6746, 0.7624, 0.8015], ["O", 0.1241, 0.9916, 0.5928], ["N", 0.6059, 0.1871, 0.8475], ["Zr", 0.6207, 0.6776, 0.6743], ["O", 0.3996, 0.6205, 0.9037], ["N", 0.9528, 0.4121, 0.5061], ["Zr", 0.2114, 0.9807, 0.8536], ["O", 0.6591, 0.5012, 0.6924], ["O", 0.926, 0.399, 0.9863], ["N", 0.1049, 0.621, 0.4961], ["N", 0.7303, 0.7151, 0.7336], ["Zr", 0.4199, 0.8995, 0.6576], ["O", 0.9215, 0.5901, 0.8783], ["O", 0.0623, 0.9655, 0.6773], ["O", 0.3001, 0.532, 0.5585], ["Zr", 0.7058, 0.9257, 0.6196], ["Zr", 0.7869, 0.5245, 0.7421], ["Zr", 0.0655, 0.572, 0.7099], ["Zr", 0.047, 0.2548, 0.5274], ["Zr", 0.7243, 0.195, 0.6532], ["O", 0.9217, 0.3815, 0.8041], ["Zr", 0.2702, 0.5169, 0.8888], ["O", 0.1182, 0.1677, 0.8551], ["O", 0.5445, 0.0199, 0.6369], ["O", 0.7209, 0.1904, 0.7237], ["Zr", 0.6133, 0.6906, 0.5535], ["Zr", 0.1446, 0.825, 0.6333], ["O", 0.0582, 0.3875, 0.8829], ["Hf", 0.077, 0.2688, 0.7976], ["O", 0.5211, 0.3155, 0.5644], ["O", 0.2549, 0.606, 0.7194], ["O", 0.7723, 0.077, 0.9585], ["O", 0.7366, 0.3908, 0.8735], ["Hf", 0.3565, 0.7688, 0.7608], ["O", 0.1383, 0.2064, 0.6464], ["O", 0.208, 0.6502, 0.6287], ["N", 0.9572, 0.5075, 0.5974], ["Zr", 0.9906, 0.5107, 0.9353], ["O", 0.9134, 0.2134, 0.6699], ["Zr", 0.4201, 0.257, 0.8329]]}, "structure_after_r2scan": {"lattice_angstrom": [[11.106, 0.0, 0.0], [0.0, 11.106, 0.0], [0.0, 0.0, 29.731]], "sites_fractional": [["Si", 0.9693, 0.987, 0.4658], ["Ge", 0.2804, 0.2613, 0.4617], ["Si", 0.0226, 0.5064, 0.4702], ["Ge", 0.1969, 0.7431, 0.471], ["Si", 0.5209, 0.0254, 0.4782], ["Ge", 0.7341, 0.2535, 0.4824], ["Si", 0.4741, 0.4897, 0.4699], ["Ge", 0.7856, 0.742, 0.4662], ["Si", 0.1263, 0.3737, 0.4196], ["Ge", 0.3925, 0.1139, 0.4191], ["Si", 0.1086, 0.8803, 0.4171], ["Ge", 0.3648, 0.6338, 0.4242], ["Si", 0.6209, 0.375, 0.4236], ["Ge", 0.8577, 0.1359, 0.4223], ["Si", 0.6217, 0.8715, 0.4297], ["Ge", 0.8895, 0.6073, 0.4167], ["Si", 0.9989, 0.2475, 0.3753], ["Ge", 0.2478, 0.9987, 0.3741], ["Si", 0.0004, 0.7468, 0.3721], ["Ge", 0.2479, 0.5029, 0.3743], ["Si", 0.506, 0.2517, 0.3744], ["Ge", 0.7416, 0.9967, 0.3766], ["Si", 0.5006, 0.7518, 0.3777], ["Ge", 0.7427, 0.4948, 0.374], ["Si", 0.1223, 0.125, 0.3269], ["Ge", 0.3778, 0.375, 0.3269], ["Si", 0.1223, 0.625, 0.3269], ["Ge", 0.3778, 0.875, 0.3269], ["Si", 0.6223, 0.125, 0.3269], ["Ge", 0.8778, 0.375, 0.3269], ["Si", 0.6223, 0.625, 0.3269], ["Ge", 0.8778, 0.875, 0.3269], ["Si", 0.0027, 0.0, 0.2802], ["Ge", 0.2472, 0.25, 0.2802], ["Si", 0.0027, 0.5, 0.2802], ["Ge", 0.2472, 0.75, 0.2802], ["Si", 0.5027, 0.0, 0.2802], ["Ge", 0.7472, 0.25, 0.2802], ["Si", 0.5027, 0.5, 0.2802], ["Ge", 0.7472, 0.75, 0.2802], ["Si", 0.1223, 0.375, 0.2335], ["Ge", 0.3778, 0.125, 0.2335], ["Si", 0.1223, 0.875, 0.2335], ["Ge", 0.3778, 0.625, 0.2335], ["Si", 0.6223, 0.375, 0.2335], ["Ge", 0.8778, 0.125, 0.2335], ["Si", 0.6223, 0.875, 0.2335], ["Ge", 0.8778, 0.625, 0.2335], ["Si", 0.0027, 0.25, 0.1868], ["Ge", 0.2472, 0.0, 0.1868], ["Si", 0.0027, 0.75, 0.1868], ["Ge", 0.2472, 0.5, 0.1868], ["Si", 0.5027, 0.25, 0.1868], ["Ge", 0.7472, 0.0, 0.1868], ["Si", 0.5027, 0.75, 0.1868], ["Ge", 0.7472, 0.5, 0.1868], ["Si", 0.1223, 0.125, 0.1401], ["Ge", 0.3778, 0.375, 0.1401], ["Si", 0.1223, 0.625, 0.1401], ["Ge", 0.3778, 0.875, 0.1401], ["Si", 0.6223, 0.125, 0.1401], ["Ge", 0.8778, 0.375, 0.1401], ["Si", 0.6223, 0.625, 0.1401], ["Ge", 0.8778, 0.875, 0.1401], ["Si", 0.0085, 0.0013, 0.0937], ["Ge", 0.2518, 0.2402, 0.0942], ["Si", 0.003, 0.5001, 0.0922], ["Ge", 0.2488, 0.7479, 0.0921], ["Si", 0.5034, 0.9999, 0.0918], ["Ge", 0.743, 0.2546, 0.0926], ["Si", 0.5033, 0.5008, 0.0908], ["Ge", 0.7458, 0.7513, 0.0952], ["Si", 0.1231, 0.3596, 0.0493], ["Ge", 0.3818, 0.1227, 0.0425], ["Si", 0.1235, 0.8723, 0.0448], ["Ge", 0.3771, 0.626, 0.0429], ["Si", 0.6241, 0.3779, 0.0408], ["Ge", 0.8836, 0.1321, 0.0507], ["Si", 0.6247, 0.8726, 0.0463], ["Ge", 0.8792, 0.6374, 0.0478], ["Si", 0.9763, 0.2718, 0.9992], ["Ge", 0.2286, 0.0129, 0.9951], ["Si", 0.9858, 0.7716, 0.9981], ["Ge", 0.264, 0.4645, 0.0038], ["Si", 0.4861, 0.2642, 0.9959], ["Ge", 0.788, 0.978, 0.0072], ["Si", 0.5176, 0.7404, 0.9986], ["Ge", 0.7353, 0.5382, 0.9983], ["Hf", 0.1839, 0.9934, 0.7231], ["O", 0.3598, 0.3807, 0.6229], ["Zr", 0.7528, 0.5856, 0.8736], ["O", 0.5543, 0.9508, 0.8845], ["Zr", 0.5321, 0.1308, 0.5715], ["O", 0.2807, 0.8383, 0.8778], ["O", 0.2131, 0.551, 0.8321], ["N", 0.786, 0.6494, 0.5238], ["O", 0.7246, 0.5717, 0.8056], ["O", 0.3554, 0.1463, 0.5963], ["O", 0.7766, 0.7578, 0.6445], ["Zr", 0.3144, 0.2246, 0.661], ["O", 0.6152, 0.1334, 0.4946], ["Zr", 0.2637, 0.0048, 0.5484], ["N", 0.9098, 0.8927, 0.9751], ["O", 0.7036, 0.8486, 0.5537], ["N", 0.23, 0.1993, 0.5174], ["O", 0.7027, 0.3589, 0.7703], ["Zr", 0.3246, 0.3466, 0.5542], ["O", 0.3559, 0.0693, 0.8424], ["O", 0.612, 0.6371, 0.9836], ["Zr", 0.5629, 0.4095, 0.6257], ["N", 0.0758, 0.1272, 0.7478], ["O", 0.9172, 0.4502, 0.6983], ["Zr", 0.0332, 0.5104, 0.823], ["O", 0.6669, 0.5614, 0.5965], ["Hf", 0.7611, 0.2803, 0.8253], ["O", 0.3801, 0.3596, 0.9827], ["N", 0.4495, 0.0043, 0.5279], ["O", 0.5574, 0.7865, 0.6188], ["O", 0.477, 0.3785, 0.7963], ["O", 0.2224, 0.8981, 0.7804], ["O", 0.956, 0.5977, 0.7695], ["N", 0.8154, 0.9914, 0.6733], ["O", 0.326, 0.3147, 0.8905], ["O", 0.4865, 0.1464, 0.7716], ["N", 0.8961, 0.8622, 0.4851], ["O", 0.0243, 0.072, 0.5047], ["O", 0.2663, 0.2864, 0.8018], ["Hf", 0.3115, 0.5185, 0.6652], ["O", 0.9603, 0.2098, 0.5871], ["N", 0.5492, 0.257, 0.6635], ["O", 0.4759, 0.5701, 0.6494], ["O", 0.5312, 0.5771, 0.5089], ["Zr", 0.4524, 0.7801, 0.8885], ["O", 0.0199, 0.9398, 0.8683], ["N", 0.1775, 0.4656, 0.9512], ["O", 0.803, 0.7742, 0.8392], ["O", 0.0373, 0.6768, 0.9613], ["Zr", 0.0067, 0.3464, 0.64], ["O", 0.3336, 0.057, 0.6918], ["O", 0.813, 0.0418, 0.8812], ["Zr", 0.8627, 0.938, 0.8257], ["O", 0.2684, 0.8322, 0.6929], ["N", 0.4699, 0.8307, 0.8056], ["O", 0.1217, 0.4254, 0.7652], ["O", 0.0491, 0.7391, 0.58], ["Zr", 0.5309, 0.0036, 0.8142], ["O", 0.7426, 0.344, 0.6134], ["O", 0.3132, 0.8729, 0.6047], ["O", 0.7073, 0.1023, 0.5903], ["O", 0.6889, 0.9336, 0.7946], ["Zr", 0.8803, 0.0966, 0.7327], ["Zr", 0.1207, 0.5607, 0.5672], ["Hf", 0.9867, 0.0607, 0.628], ["Hf", 0.9519, 0.0231, 0.9266], ["O", 0.4383, 0.6049, 0.7715], ["O", 0.4958, 0.7853, 0.7058], ["O", 0.8001, 0.5604, 0.943], ["Zr", 0.1627, 0.2418, 0.9122], ["O", 0.1391, 0.3603, 0.5775], ["N", 0.3648, 0.3656, 0.7119], ["Zr", 0.5508, 0.2859, 0.7354], ["O", 0.2293, 0.8585, 0.5114], ["O", 0.5388, 0.1905, 0.9533], ["N", 0.1664, 0.0602, 0.943], ["O", 0.6007, 0.6876, 0.8662], ["O", 0.1423, 0.4368, 0.6691], ["O", 0.9927, 0.2057, 0.9489], ["O", 0.9156, 0.9209, 0.7578], ["N", 0.3852, 0.3741, 0.4848], ["Zr", 0.3197, 0.4548, 0.7698], ["Zr", 0.8727, 0.8171, 0.7006], ["O", 0.4663, 0.8148, 0.9563], ["O", 0.0209, 0.7161, 0.6835], ["Zr", 0.8198, 0.4645, 0.5627], ["Hf", 0.6399, 0.0903, 0.9095], ["Zr", 0.8954, 0.798, 0.5496], ["O", 0.8908, 0.9392, 0.5915], ["O", 0.8564, 0.1295, 0.8003], ["Zr", 0.6496, 0.745, 0.7977], ["O", 0.1234, 0.9832, 0.5935], ["N", 0.6078, 0.1822, 0.8515], ["Zr", 0.6267, 0.6695, 0.6724], ["O", 0.3941, 0.6129, 0.9059], ["N", 0.9627, 0.4154, 0.5106], ["Zr", 0.2051, 0.9646, 0.846], ["O", 0.6588, 0.4917, 0.6924], ["O", 0.9195, 0.4005, 0.9847], ["N", 0.0983, 0.6251, 0.4952], ["N", 0.7352, 0.7059, 0.7309], ["Zr", 0.424, 0.8973, 0.6551], ["O", 0.9421, 0.5899, 0.8742], ["O", 0.0599, 0.9436, 0.6767], ["O", 0.2886, 0.5206, 0.5505], ["Zr", 0.7079, 0.9216, 0.6172], ["Zr", 0.7827, 0.5158, 0.7433], ["Zr", 0.0596, 0.5548, 0.7144], ["Zr", 0.0461, 0.2504, 0.5304], ["Zr", 0.7205, 0.1864, 0.6529], ["O", 0.9375, 0.3533, 0.81], ["Zr", 0.2764, 0.495, 0.8928], ["O", 0.1174, 0.1577, 0.8563], ["O", 0.5491, 0.018, 0.6355], ["O", 0.7113, 0.1741, 0.7221], ["Zr", 0.6143, 0.6876, 0.5542], ["Zr", 0.149, 0.8099, 0.6325], ["O", 0.0799, 0.3977, 0.8822], ["Hf", 0.0903, 0.2505, 0.7951], ["O", 0.5188, 0.3144, 0.5654], ["O", 0.2484, 0.6013, 0.7246], ["O", 0.7715, 0.0756, 0.9592], ["O", 0.7531, 0.4053, 0.872], ["Hf", 0.3661, 0.7553, 0.7537], ["O", 0.1397, 0.1941, 0.6505], ["O", 0.2126, 0.6358, 0.626], ["N", 0.9541, 0.4974, 0.6007], ["Zr", 0.9915, 0.5151, 0.9358], ["O", 0.9104, 0.2043, 0.6722], ["Zr", 0.4235, 0.2446, 0.8356]]}, "definitions": "The barrier for holes is the channel's valence edge less the insulator's, and that for electrons is the insulator's conduction edge less the channel's. By our own rule, the glass's valence edge passes over one filled level for every 20 anions, which in oxides usually puts it 0.2 to 0.7 eV under the highest, and with nitrogen can put it further. Its conduction edge passes over up to as many empty levels that are spread over fewer than ten atoms.", "run_times": ["r²SCAN and HSE06 on the channel's crystal in our DFT code (8 atoms): 40 s on 16 vCPUs (AMD EPYC).", "melt, quench and vibrations of the glass with PET-MAD, 6 runs (99 atoms): 748 to 872 s each on 4 vCPUs (Intel Xeon).", "r²SCAN relaxation of the glass in our DFT code, 6 runs (99 atoms): 153 to 551 s each on 16 vCPUs (AMD EPYC, Intel Xeon).", "levels of the glass in our DFT code, once with HSE06 and twice with dielectric-dependent PBE0, 6 runs (99 atoms): 243 to 441 s each on 16 vCPUs (AMD EPYC).", "melt and quench of the insulator on the channel with PET-MAD, 10 runs (218 atoms): 1,100 to 1,561 s each on 16 vCPUs (AMD EPYC).", "r²SCAN relaxation of the stack in our DFT code, 10 runs (218 atoms): 206 to 440 s each on 16 vCPUs (AMD EPYC, Intel Xeon)."]}